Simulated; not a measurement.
{"formula": "Sc3ZnO", "space_group": "C2/m", "property": "Bader charges", "method": {"name": "r²SCAN, with Bader's analysis of the density", "program": "our DFT code", "known_error": "In our tests on over 100 crystals, our DFT code's and VASP's mean charges of an element differed by 0.01 e in the median, and by about 0.3 e at most, in perchlorates, where our DFT code's match a calculation with all the electrons."}, "notes": ["Sites are numbered by element in the order of the structure's list, and are given only where an element's atoms differ by 0.05 e or more.", "A Bader charge is not an oxidation state: in a salt it's usually smaller, and in an alloy it also counts how the atoms share the space.", "Our own script averages the atoms' charges, and gives any maximum of the density on a bond between two like atoms of a non-metal or metalloid to those atoms.", "Electrons between the atoms, as in an electride, count as an atom's unless the density has a maximum there."], "structure": {"cell": {"a": 11.262, "b": 4.62, "c": 7.216, "beta": 108.86}, "sites": [["Sc", "4i", 0.2096, 0, 0.3576], ["Sc", "4i", 0.2106, 0, 0.8526], ["Sc", "4i", 0.4978, 0, 0.7433], ["Zn", "2a", 0, 0, 0], ["Zn", "2c", 0, 0, 0.5], ["O", "4i", 0.3058, 0, 0.6523]], "relaxed_in": "r²SCAN", "starting_structure": "a calculated one from the Alexandria database"}, "values": {"mean_charges_e": {"Sc": 1.16, "Zn": -1.98, "O": -1.51}, "charges_of_unlike_sites_e": {"Sc1": 1.04, "Sc2": 0.98, "Sc3": 1.46, "Zn1": -2.03, "Zn2": -1.93}, "mean_basin_volumes_Å3": {"Sc": 15.1, "Zn": 31.0, "O": 12.6}}, "ground_state": {"method": "r²SCAN", "program": "our DFT code", "energy_above_hull_meV_per_atom": 104, "magnetic_order": "none"}, "notes_on_the_results": {"notes": ["The remaining notes are on the crystal's structure and ground state.", "The crystal lies 104 meV per atom above another structure of this formula, one from OQMD in space group Pm-3m."]}, "run_times": {"this_property": ["Our DFT code, r²SCAN single point with Bader charges (10 atoms, 525 k-points): 13 s on 16 vCPUs (AMD EPYC)."]}}